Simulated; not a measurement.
{"material": "amorphous As₂₁Sb₁₆Se₅₀Te₁₃", "nominal_atomic_percent": {"As": 21.0, "Sb": 16.0, "Se": 50.0, "Te": 13.0}, "how_its_cells_were_made": "A learned potential (a NEP) cooled 6 melts of about 100 atoms (starting temperature 1200 K) at 0.7 K/ps, under 0.3 GPa, and another, PET-MAD, annealed them. VASP, in r²SCAN+rVV10 without spin, then relaxed each glass's atoms and volume at 0 K. The melts were cooled under a load, which was chosen to bring six trial glasses near their measured densities. So fast a quench leaves more disorder than a real glass has, and the composition may really crystallise or unmix.", "cell": "Number 4 of 6. One cell's values scatter about the glass's.", "atoms_in_the_cell": {"As": 22, "Sb": 16, "Se": 51, "Te": 13}, "structure": {"method": "A learned potential's quench, last relaxed in r²SCAN+rVV10 by our DFT code.", "cubic_cell_side_angstrom": 14.594, "positions_angstrom": {"As": [[4.47, 8.66, 14.01], [2.56, 1.23, 12.9], [6.84, 7.77, 10.92], [0.62, 13.58, 7.89], [14.1, 4.72, 3.28], [5.01, 10.46, 8.85], [8.6, 10.69, 13.88], [13.15, 8.41, 1.96], [2.87, 4.7, 3.36], [6.59, 3.55, 3.33], [1.27, 9.13, 12.11], [12.58, 14.43, 9.99], [13.37, 1.15, 13.52], [7.15, 11.07, 5.95], [0.78, 6.68, 9.55], [6.46, 4.37, 14.06], [0.02, 2.23, 9.03], [3.26, 2.48, 8.92], [8.26, 14.48, 4.72], [5.22, 0.42, 10.41], [7.66, 14.15, 13.44], [10.76, 8.44, 1.09]], "Sb": [[5.42, 7.03, 4.86], [9.56, 3.97, 12.23], [11.5, 4.93, 0.61], [11.29, 13.43, 3.17], [1.77, 5.69, 13.47], [4.32, 1.05, 1.22], [6.42, 2.64, 7.08], [4.31, 12.25, 13.58], [8.84, 7.67, 7.87], [8.9, 1.41, 9.75], [10.91, 2.14, 5.18], [12.45, 9.49, 7.61], [5.61, 10.18, 2.61], [3.19, 13.55, 6.96], [10.47, 6.18, 4.66], [12.81, 11.5, 14.08]], "Se": [[8.03, 6.02, 9.75], [3.65, 1.51, 6.65], [5.13, 10.17, 12.26], [11.56, 0.86, 11.93], [3.68, 13.31, 2.28], [8.42, 9.58, 10.51], [0.5, 0.24, 12.1], [9.06, 0.02, 2.43], [14.06, 12.21, 6.2], [10.13, 3.89, 3.39], [8.37, 5.82, 13.65], [1.97, 1.93, 0.55], [6.0, 5.74, 2.6], [13.79, 10.72, 1.79], [7.02, 2.82, 12.35], [5.61, 8.13, 8.86], [6.49, 13.24, 11.48], [4.88, 10.37, 6.44], [2.67, 3.29, 11.77], [13.17, 8.25, 4.35], [0.6, 7.97, 14.11], [5.17, 3.97, 8.93], [4.5, 2.18, 3.54], [9.94, 10.69, 1.33], [6.44, 12.8, 0.5], [6.32, 13.02, 4.77], [1.16, 3.09, 3.97], [6.52, 8.56, 0.76], [9.28, 7.18, 2.46], [6.78, 0.29, 8.44], [3.68, 5.19, 5.58], [14.32, 1.02, 6.95], [11.36, 7.17, 8.21], [7.64, 9.5, 4.21], [10.62, 14.47, 8.59], [3.48, 13.54, 9.74], [8.88, 3.24, 7.96], [9.58, 12.75, 13.04], [13.91, 4.05, 0.97], [13.04, 13.88, 0.53], [9.98, 12.99, 5.48], [10.81, 11.15, 8.68], [7.28, 2.8, 1.16], [1.5, 3.93, 8.16], [3.75, 8.56, 3.49], [1.12, 6.48, 3.16], [8.28, 5.82, 6.03], [14.08, 8.45, 10.63], [3.28, 10.4, 0.59], [10.49, 2.7, 14.34], [12.68, 0.99, 3.7]], "Te": [[12.43, 3.68, 8.95], [12.61, 4.11, 6.28], [2.95, 6.64, 11.05], [1.74, 13.7, 3.92], [11.22, 9.81, 5.06], [2.35, 10.4, 9.02], [1.91, 8.15, 7.53], [14.36, 4.34, 11.98], [1.31, 11.08, 4.87], [12.7, 11.77, 10.4], [0.62, 11.68, 12.55], [10.03, 8.98, 12.42], [12.08, 5.93, 12.55]]}}, "density": {"method": "The volume that VASP's r²SCAN+rVV10 gave after the learned potential's quench.", "known_error": "It was about 4% under the measured density in 32 chalcogenide glasses and films.", "g_per_cm3": 4.96}, "thermal_conductivity": {"method": "Calculated by the harmonic theory of Allen and Feldman, in r²SCAN+rVV10 without spin, by our plane-wave PAW DFT code. That relaxed the cell's atoms again at its volume, to 0.003 eV/Å, and found its force constants by perturbation theory, at 300 eV and Γ. They were interpolated to 4×4×4 wavevectors, with the long-ranged forces of the Born charges. A mode's diffusivity sums its couplings to the others by the heat flux, and we gave that sum's delta function a Gaussian's standard deviation of 0.33 meV, which is four spacings of the lower half of the modes. The modes have Bose–Einstein statistics, and the structure is frozen at every temperature. Anharmonicity, the long free paths of sound waves, any electrons' heat and a film's interfaces are left out.", "known_error": "It usually reads low, and it failed its check on changes. For about 35 chalcogenide glasses and films at room temperature, it gave a median of about 0.75 of the measured value, and 0.6 to 1.15 for eight in ten. Most bulk selenides read about 0.7, as did Ge₂Sb₂Te₅, the best-measured film, while one laboratory's films and two Te-rich glasses mostly read high. It followed the changes among bulk Ge–Ga–Se glasses, but among like tellurides it did worse than assuming none. Other temperatures are unchecked, and many such glasses soften or crystallise below 600 K.", "at_300_k_w_per_m_k": 0.143, "along_x_y_and_z_at_300_k_w_per_m_k": [0.135, 0.149, 0.143], "by_temperature_w_per_m_k": {"100 K": 0.13, "150 K": 0.137, "200 K": 0.14, "250 K": 0.142, "300 K": 0.143, "400 K": 0.143, "500 K": 0.144, "600 K": 0.144}}, "run_times": ["r²SCAN+rVV10 relaxation, perturbation theory with a field and Allen–Feldman sums in our DFT code (102 atoms): 1,140 s on 16 vCPUs (AMD EPYC)."]}